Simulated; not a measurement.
{"formula": "BaY(PO4)2", "space_group": "C2/m", "property": "electronic permittivity and Born charges", "method": {"name": "HSE06 perturbation theory, with the ions held, on the structure from r²SCAN, in its magnetic order", "program": "dft", "known_error": "In our tests of HSE06 on 15 magnetic insulators, beside four in which it gave no value or didn't finish, the electronic permittivity was typically 6% from the measured one, and no crystal's mean error was much over 10%, except in two compounds of Eu, whose values were 20 and 51% too high."}, "notes": ["The indices and the reflectance, at normal incidence, hold well below the gap and above the vibrations, and the polarisability is by Clausius and Mossotti's relation. A single permittivity is a mean over directions, and the single index and the reflectance follow from the mean electronic permittivity. The principal indices are listed lowest first, and the birefringence is their spread.", "Tensors have x along a and y in the plane of a and b, and a Born tensor is that of the atom at its site's listed position, with a row for each direction of the field. An element's sites are numbered in the structure's order.", "The structure's stability wasn't tested in HSE06.", "The remaining notes are on the crystal's structure and ground state.", "Where the moments lie on non-metals, the gap in r²SCAN can be far narrower than a hybrid functional's.", "r²SCAN can choose the wrong magnetic order, or give one to a crystal that really has none."], "caution": "Some of these results are doubtful; see the notes after them.", "values": {"electronic_permittivity": 3.52, "refractive_index": 1.88, "principal_refractive_indices": [1.593, 1.611, 2.327], "birefringence": 0.734, "reflectance_below_the_gap": 0.093, "electronic_polarisability_Å3_per_formula_unit": 20.8, "electronic_permittivity_tensor": [[4.32, 0, 1.4], [0, 2.6, 0], [1.4, 0, 3.63]], "born_charges_e": [{"site": "Ba", "mean": 2.38, "tensor": [[2.35, 0, -1.27], [0, 2.9, 0], [0.06, 0, 1.9]]}, {"site": "Y", "mean": 4.77, "tensor": [[4.2, 0, 2.2], [0, 3.9, 0], [0.12, 0, 6.2]]}, {"site": "P", "mean": 4.13, "tensor": [[2.93, 0, 3.95], [0, 3.84, 0], [-0.63, 0, 5.62]]}, {"site": "O1", "mean": -2.58, "tensor": [[-3.98, 0, -2.14], [0, -1.02, 0], [-1.29, 0, -2.75]]}, {"site": "O2", "mean": -1.23, "tensor": [[-0.15, 0, -1.26], [0, -1.26, 0], [0.54, 0, -2.28]]}, {"site": "O3", "mean": -1.95, "tensor": [[-1.04, -0.01, -0.51], [-0.79, -2.48, 0.66], [0.65, 1.06, -2.32]]}]}, "structure": {"cell": {"a": 9.382, "b": 5.444, "c": 7.504, "beta": 95.67}, "sites": [["Ba", "2a", 0, 0, 0], ["Y", "2c", 0, 0, 0.5], ["P", "4i", 0.3462, 0, 0.7564], ["O", "4i", 0.183, 0, 0.7182], ["O", "4i", 0.3731, 0, 0.9666], ["O", "8j", 0.0887, 0.2679, 0.3155]], "relaxed_in": "r²SCAN", "starting_structure": "a calculated one from the Alexandria database"}, "ground_state": {"method": "r²SCAN", "program": "dft", "energy_above_hull_meV_per_atom": 127, "magnetic_order": "ferromagnetic", "kind_of_order_is_decided_in_this_method": false}, "notes_on_the_results": {"notes": ["Where the gap without exact exchange is narrow or closed, as it is here, HSE06's electronic permittivity can be far off.", "The remaining notes are on the crystal's structure and ground state.", "The crystal's relaxation began in space group P-3m1 with 12 atoms in the primitive cell, and didn't keep that symmetry.", "The magnetic order is undecided, since the lowest states are too close to rank with confidence.", "The gap depends on the order: in r²SCAN and on the same k-points, another state, with opposed spins and no net moment, has a gap that is 0.16 eV wider."]}, "run_times": {"this_property": ["HSE06 single point (12 atoms, 48 k-points, spin-polarised): 44 s on 16 vCPUs (Intel Xeon).", "HSE06 DFPT permittivity and Born charges with their ground state (12 atoms, 48 k-points, further k-points of its own for the field's response, spin-polarised): 5.5 min on 32 vCPUs (Intel Xeon).", "Together these used 3.1 vCPU-hours."]}}